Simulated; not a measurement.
{"series": "Fluorite oxides with 1 Te on cation sites, in a cell of 32 formula units, stress-free", "what_changes": "the host", "about": "These values are gathered from the members' own records, and the series may have further members that aren't given here. A pair of members is compared in the methods that have both. The methods disagree on it if two put it in opposite orders, each by more than any stated margin, and it's otherwise too close to tell if one is within that margin. Signs are counted likewise. A percentage is null where the mean size is within the margin. Agreement between methods doesn't show that they're right.", "quantities": [{"quantity": "the monoclinic (P2₁/c) phase's energy over the polar phase's, in meV per formula unit", "methods_and_checks": ["DFT, from structures that the learned potential PET-MAD proposed. Each semilocal functional has its own relaxations, and any other method is a single point on those of r²SCAN+rVV10. The nearest checks against measurements follow, for r²SCAN+rVV10. The tetragonal phase's energy over the monoclinic's at 0 K, against the heats of that change in hot HfO2 and ZrO2: 28% too high on 2 values (mark 30%); the change is 98% off. This missed our marks. Whether the dopants with which one lab found a high remanent polarisation (Y, La, Sr, Ba, Nd, Sm and Er) favour polar over monoclinic HfO2, at 6.25%, more than those with a low one (Al, Ga, In, Mg, Co and Ni): 42 of 42 pairs go the right way. This met our marks. The order within either group wasn't tested. Which way HfO2's phases move with more Y, Sr, Ba, Mg or Ce, against experiment: 5 of 6 go the right way. This met our marks. The wrong one is Mg's."], "members": [{"member": "Hf0.5Zr0.5O2", "r²SCAN+rVV10": -39.4, "r²SCAN": -56.9, "PBEsol": -57.1, "LDA": -44.8, "HSE06": -68.6}, {"member": "HfO2", "r²SCAN+rVV10": -45.0, "r²SCAN": -63.1, "PBEsol": -61.7, "LDA": -50.4, "HSE06": -72.5}, {"member": "ZrO2", "r²SCAN+rVV10": -35.0, "r²SCAN": -52.0, "PBEsol": -53.7, "LDA": -40.4, "HSE06": -65.6}], "agreement": {"margin": 2.0, "all methods": {"on_each_member's_sign": {"agree": 3, "disagree": 0}, "on_each_pair's_order": {"agree": 3, "disagree": 0}}, "r²SCAN against r²SCAN+rVV10": {"on_each_member's_sign": {"agree": 3, "disagree": 0}, "on_each_pair's_order": {"agree": 3, "disagree": 0}, "mean_difference": -17.5, "mean_absolute_difference_as_percent_of_the_mean_size": 44.1, "mean_absolute_difference_in_changes_between_members_as_percent_of_their_mean_size": 11.0}, "PBEsol against r²SCAN+rVV10": {"on_each_member's_sign": {"agree": 3, "disagree": 0}, "on_each_pair's_order": {"agree": 3, "disagree": 0}, "mean_difference": -17.7, "mean_absolute_difference_as_percent_of_the_mean_size": 44.5, "mean_absolute_difference_in_changes_between_members_as_percent_of_their_mean_size": 20.0}, "LDA against r²SCAN+rVV10": {"on_each_member's_sign": {"agree": 3, "disagree": 0}, "on_each_pair's_order": {"agree": 3, "disagree": 0}, "mean_difference": -5.4, "mean_absolute_difference_as_percent_of_the_mean_size": 13.6, "mean_absolute_difference_in_changes_between_members_as_percent_of_their_mean_size": 0.0}, "HSE06 against r²SCAN+rVV10": {"on_each_member's_sign": {"agree": 3, "disagree": 0}, "on_each_pair's_order": {"agree": 3, "disagree": 0}, "mean_difference": -29.1, "mean_absolute_difference_as_percent_of_the_mean_size": 73.1, "mean_absolute_difference_in_changes_between_members_as_percent_of_their_mean_size": 31.0}}}, {"quantity": "the tetragonal (P4₂/nmc) phase's energy over the polar phase's, in meV per formula unit", "methods_and_checks": ["DFT, from structures that the learned potential PET-MAD proposed. Each semilocal functional has its own relaxations, and any other method is a single point on those of r²SCAN+rVV10. The nearest checks against measurements follow, for r²SCAN+rVV10. The tetragonal phase's energy over the monoclinic's at 0 K, against the heats of that change in hot HfO2 and ZrO2: 28% too high on 2 values (mark 30%); the change is 98% off. This missed our marks. Whether the dopants with which one lab found a high remanent polarisation (Y, La, Sr, Ba, Nd, Sm and Er) favour polar over monoclinic HfO2, at 6.25%, more than those with a low one (Al, Ga, In, Mg, Co and Ni): 42 of 42 pairs go the right way. This met our marks. The order within either group wasn't tested. Which way HfO2's phases move with more Y, Sr, Ba, Mg or Ce, against experiment: 5 of 6 go the right way. This met our marks. The wrong one is Mg's."], "members": [{"member": "Hf0.5Zr0.5O2", "r²SCAN+rVV10": 61.6, "r²SCAN": 62.7, "PBEsol": 56.5, "LDA": 45.4, "HSE06": 61.0}, {"member": "HfO2", "note": "Its own record lists a doubt. Of the Hf and Zr that could have eight bonds in the tetragonal cell, fewer keep them in r²SCAN (26%) and PBEsol (26%) than in r²SCAN+rVV10 (90%). So that cell has distorted there, and part of the difference between the functionals is one of structure.", "r²SCAN+rVV10": 87.1, "PBEsol": 74.5, "LDA": 73.7, "HSE06": 81.3}, {"member": "ZrO2", "r²SCAN+rVV10": 38.1, "r²SCAN": 40.7, "PBEsol": 34.8, "LDA": 18.8, "HSE06": 42.1}]}, {"quantity": "the polar phase's gap, in eV", "methods_and_checks": ["DFT, from structures that the learned potential PET-MAD proposed. Each semilocal functional has its own relaxations, and any other method is a single point on those of r²SCAN+rVV10. The gap counts a defect's level. The nearest checks against measurements follow. The HSE06 gap, against a film of Hf0.5Zr0.5O2: 6% too high on 1 value (mark 10%). This met our marks."], "members": [{"member": "Hf0.5Zr0.5O2", "r²SCAN+rVV10": 3.65, "r²SCAN": 3.69, "PBEsol": 3.27, "LDA": 3.24, "HSE06": 4.55}, {"member": "HfO2", "r²SCAN+rVV10": 3.99, "r²SCAN": 4.03, "PBEsol": 3.57, "LDA": 3.52, "HSE06": 4.89}, {"member": "ZrO2", "r²SCAN+rVV10": 3.56, "r²SCAN": 3.6, "PBEsol": 3.19, "LDA": 3.16, "HSE06": 4.46}], "agreement": {"margin": 0.03, "all methods": {"on_each_member's_sign": {"agree": 3, "disagree": 0}, "on_each_pair's_order": {"agree": 3, "disagree": 0}}, "r²SCAN against r²SCAN+rVV10": {"on_each_member's_sign": {"agree": 3, "disagree": 0}, "on_each_pair's_order": {"agree": 3, "disagree": 0}, "mean_difference": 0.04, "mean_absolute_difference_as_percent_of_the_mean_size": 1.1, "mean_absolute_difference_in_changes_between_members_as_percent_of_their_mean_size": 0.0}, "PBEsol against r²SCAN+rVV10": {"on_each_member's_sign": {"agree": 3, "disagree": 0}, "on_each_pair's_order": {"agree": 3, "disagree": 0}, "mean_difference": -0.39, "mean_absolute_difference_as_percent_of_the_mean_size": 10.4, "mean_absolute_difference_in_changes_between_members_as_percent_of_their_mean_size": 11.6}, "LDA against r²SCAN+rVV10": {"on_each_member's_sign": {"agree": 3, "disagree": 0}, "on_each_pair's_order": {"agree": 3, "disagree": 0}, "mean_difference": -0.427, "mean_absolute_difference_as_percent_of_the_mean_size": 11.4, "mean_absolute_difference_in_changes_between_members_as_percent_of_their_mean_size": 16.3}, "HSE06 against r²SCAN+rVV10": {"on_each_member's_sign": {"agree": 3, "disagree": 0}, "on_each_pair's_order": {"agree": 3, "disagree": 0}, "mean_difference": 0.9, "mean_absolute_difference_as_percent_of_the_mean_size": 24.1, "mean_absolute_difference_in_changes_between_members_as_percent_of_their_mean_size": 0.0}}}, {"quantity": "the barrier to uniform reversal by the tetragonal structure, in meV per formula unit", "methods_and_checks": ["DFT, from structures that the learned potential PET-MAD proposed. Each semilocal functional has its own relaxations, and any other method is a single point on those of r²SCAN+rVV10. A barrier is its top over the starting state, so it leaves out the larger climb from any lower structure on the way. Barriers have no measured values. The nearest checks against measurements follow, for r²SCAN+rVV10. The steepest slope of a uniform reversal's energy against its polarisation, on the route where it's least, against the coercive fields along c of (111) HfO2 films with Ce, Y or Zr: 7.7 times as large on 5 values (mark 50%). This missed our marks. Films switch by nuclei and moving walls."], "members": [{"member": "Hf0.5Zr0.5O2", "r²SCAN+rVV10": 70.0, "r²SCAN": 66.9, "PBEsol": 65.6, "LDA": 61.2, "HSE06": 65.4}, {"member": "HfO2", "r²SCAN+rVV10": 92.9, "r²SCAN": 93.9, "PBEsol": 84.5, "LDA": 82.5, "HSE06": 87.1}, {"member": "ZrO2", "r²SCAN+rVV10": 49.9, "r²SCAN": 48.9, "PBEsol": 47.0, "LDA": 43.4, "HSE06": 49.0}], "agreement": {"margin": 2.0, "all methods": {"on_each_member's_sign": {"agree": 3, "disagree": 0}, "on_each_pair's_order": {"agree": 3, "disagree": 0}}, "r²SCAN against r²SCAN+rVV10": {"on_each_member's_sign": {"agree": 3, "disagree": 0}, "on_each_pair's_order": {"agree": 3, "disagree": 0}, "mean_difference": -1.03, "mean_absolute_difference_as_percent_of_the_mean_size": 2.4, "mean_absolute_difference_in_changes_between_members_as_percent_of_their_mean_size": 9.5}, "PBEsol against r²SCAN+rVV10": {"on_each_member's_sign": {"agree": 3, "disagree": 0}, "on_each_pair's_order": {"agree": 3, "disagree": 0}, "mean_difference": -5.23, "mean_absolute_difference_as_percent_of_the_mean_size": 7.4, "mean_absolute_difference_in_changes_between_members_as_percent_of_their_mean_size": 12.8}, "LDA against r²SCAN+rVV10": {"on_each_member's_sign": {"agree": 3, "disagree": 0}, "on_each_pair's_order": {"agree": 3, "disagree": 0}, "mean_difference": -8.57, "mean_absolute_difference_as_percent_of_the_mean_size": 12.1, "mean_absolute_difference_in_changes_between_members_as_percent_of_their_mean_size": 9.1}, "HSE06 against r²SCAN+rVV10": {"on_each_member's_sign": {"agree": 3, "disagree": 0}, "on_each_pair's_order": {"agree": 3, "disagree": 0}, "mean_difference": -3.77, "mean_absolute_difference_as_percent_of_the_mean_size": 5.3, "mean_absolute_difference_in_changes_between_members_as_percent_of_their_mean_size": 11.4}}}, {"quantity": "the barrier to uniform reversal across the cation planes, in meV per formula unit", "methods_and_checks": ["DFT, from structures that the learned potential PET-MAD proposed. Each semilocal functional has its own relaxations, and any other method is a single point on those of r²SCAN+rVV10. A barrier is its top over the starting state, so it leaves out the larger climb from any lower structure on the way. Barriers have no measured values. The nearest checks against measurements follow, for r²SCAN+rVV10. The steepest slope of a uniform reversal's energy against its polarisation, on the route where it's least, against the coercive fields along c of (111) HfO2 films with Ce, Y or Zr: 7.7 times as large on 5 values (mark 50%). This missed our marks. Films switch by nuclei and moving walls."], "members": [{"member": "Hf0.5Zr0.5O2", "r²SCAN+rVV10": 153.8, "r²SCAN": 165.3, "PBEsol": 155.8, "LDA": 153.4, "HSE06": 184.0}, {"member": "HfO2", "r²SCAN+rVV10": 172.8, "r²SCAN": 184.7, "PBEsol": 173.3, "LDA": 170.7, "HSE06": 202.1}, {"member": "ZrO2", "r²SCAN+rVV10": 136.8, "r²SCAN": 148.3, "PBEsol": 140.3, "LDA": 137.7, "HSE06": 168.5}], "agreement": {"margin": 2.0, "all methods": {"on_each_member's_sign": {"agree": 3, "disagree": 0}, "on_each_pair's_order": {"agree": 3, "disagree": 0}}, "r²SCAN against r²SCAN+rVV10": {"on_each_member's_sign": {"agree": 3, "disagree": 0}, "on_each_pair's_order": {"agree": 3, "disagree": 0}, "mean_difference": 11.6, "mean_absolute_difference_as_percent_of_the_mean_size": 7.5, "mean_absolute_difference_in_changes_between_members_as_percent_of_their_mean_size": 1.1}, "PBEsol against r²SCAN+rVV10": {"on_each_member's_sign": {"agree": 3, "disagree": 0}, "on_each_pair's_order": {"agree": 3, "disagree": 0}, "mean_difference": 2.0, "mean_absolute_difference_as_percent_of_the_mean_size": 1.3, "mean_absolute_difference_in_changes_between_members_as_percent_of_their_mean_size": 8.3}, "LDA against r²SCAN+rVV10": {"on_each_member's_sign": {"agree": 3, "disagree": 0}, "on_each_pair's_order": {"agree": 3, "disagree": 0}, "mean_difference": -0.533, "mean_absolute_difference_as_percent_of_the_mean_size": 0.7, "mean_absolute_difference_in_changes_between_members_as_percent_of_their_mean_size": 8.3}, "HSE06 against r²SCAN+rVV10": {"on_each_member's_sign": {"agree": 3, "disagree": 0}, "on_each_pair's_order": {"agree": 3, "disagree": 0}, "mean_difference": 30.4, "mean_absolute_difference_as_percent_of_the_mean_size": 19.7, "mean_absolute_difference_in_changes_between_members_as_percent_of_their_mean_size": 6.7}}}, {"quantity": "the barrier on the lowest free path found, in meV per formula unit", "methods_and_checks": ["DFT, from structures that the learned potential PET-MAD proposed. Each semilocal functional has its own relaxations, and any other method is a single point on those of r²SCAN+rVV10. A barrier is its top over the starting state, so it leaves out the larger climb from any lower structure on the way. On a free path the rows of atoms needn't reverse in step, so its barrier depends on the cell's size. The main method is r²SCAN+rVV10. The other methods have only the saddle that is highest in the main one. Barriers have no measured values. The nearest checks against measurements follow, for r²SCAN+rVV10. The steepest slope of a uniform reversal's energy against its polarisation, on the route where it's least, against the coercive fields along c of (111) HfO2 films with Ce, Y or Zr: 7.7 times as large on 5 values (mark 50%). This missed our marks. Films switch by nuclei and moving walls."], "members": [{"member": "Hf0.5Zr0.5O2", "r²SCAN+rVV10": 58.1, "r²SCAN": 62.4, "PBEsol": 56.7, "LDA": 56.3}, {"member": "HfO2", "r²SCAN+rVV10": 64.9, "PBEsol": 62.5, "LDA": 62.6}, {"member": "ZrO2", "r²SCAN+rVV10": 46.0, "r²SCAN": 45.4, "PBEsol": 44.0, "LDA": 38.9, "HSE06": 45.3}]}, {"quantity": "the polarisation that reverses by the tetragonal structure, in μC/cm²", "methods_and_checks": ["DFT, from structures that the learned potential PET-MAD proposed. Each semilocal functional has its own relaxations, and any other method is a single point on those of r²SCAN+rVV10. The nearest checks against measurements follow, for r²SCAN+rVV10. The polarisation by the tetragonal route, against spontaneous ones inferred from Y-doped HfO2 films: 12% off on 3 values (mark 20%). This met our marks. That polarisation, against √3 times the remanent one of (111) HfO2 films with Ce, Y or Zr: 2.1 times as large on 5 values (mark 20%); the changes are 46% off; 2 of 2 go the right way. This missed our marks. A remanent value counts only the part of a film that is polar and switches."], "members": [{"member": "Hf0.5Zr0.5O2", "r²SCAN+rVV10": 51.9, "r²SCAN": 49.9, "PBEsol": 52.5, "LDA": 54.7}, {"member": "HfO2", "r²SCAN+rVV10": 51.8, "r²SCAN": 49.9, "PBEsol": 52.3, "LDA": 54.8}, {"member": "ZrO2", "r²SCAN+rVV10": 51.7, "r²SCAN": 49.7, "PBEsol": 52.4, "LDA": 54.4}], "agreement": {"margin": 0.3, "all methods": {"on_each_member's_sign": {"agree": 3, "disagree": 0}, "on_each_pair's_order": {"agree": 0, "disagree": 0, "too_close_to_tell": 3}}, "r²SCAN against r²SCAN+rVV10": {"on_each_member's_sign": {"agree": 3, "disagree": 0}, "on_each_pair's_order": {"agree": 0, "disagree": 0, "too_close_to_tell": 3}, "mean_difference": -1.97, "mean_absolute_difference_as_percent_of_the_mean_size": 3.8, "mean_absolute_difference_in_changes_between_members_as_percent_of_their_mean_size": null}, "PBEsol against r²SCAN+rVV10": {"on_each_member's_sign": {"agree": 3, "disagree": 0}, "on_each_pair's_order": {"agree": 0, "disagree": 0, "too_close_to_tell": 3}, "mean_difference": 0.6, "mean_absolute_difference_as_percent_of_the_mean_size": 1.2, "mean_absolute_difference_in_changes_between_members_as_percent_of_their_mean_size": null}, "LDA against r²SCAN+rVV10": {"on_each_member's_sign": {"agree": 3, "disagree": 0}, "on_each_pair's_order": {"agree": 0, "disagree": 0, "too_close_to_tell": 3}, "mean_difference": 2.83, "mean_absolute_difference_as_percent_of_the_mean_size": 5.5, "mean_absolute_difference_in_changes_between_members_as_percent_of_their_mean_size": null}}}, {"quantity": "the polarisation that reverses across the cation planes, in μC/cm²", "methods_and_checks": ["DFT, from structures that the learned potential PET-MAD proposed. Each semilocal functional has its own relaxations, and any other method is a single point on those of r²SCAN+rVV10. The nearest checks against measurements follow, for r²SCAN+rVV10. The polarisation by the tetragonal route, against spontaneous ones inferred from Y-doped HfO2 films: 12% off on 3 values (mark 20%). This met our marks. That polarisation, against √3 times the remanent one of (111) HfO2 films with Ce, Y or Zr: 2.1 times as large on 5 values (mark 20%); the changes are 46% off; 2 of 2 go the right way. This missed our marks. A remanent value counts only the part of a film that is polar and switches."], "members": [{"member": "Hf0.5Zr0.5O2", "r²SCAN+rVV10": 68.8, "r²SCAN": 70.1, "LDA": 68.3}, {"member": "HfO2", "r²SCAN+rVV10": 69.8, "r²SCAN": 71.0, "PBEsol": 69.4, "LDA": 69.0}, {"member": "ZrO2", "r²SCAN+rVV10": 68.0, "r²SCAN": 69.4, "PBEsol": 67.8, "LDA": 67.7}]}]}